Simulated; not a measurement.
{"formula": "AgZnAlF6", "space_group": "P-31c", "property": "band gap under pressure", "method": {"name": "r²SCAN, from cells of slightly less and more volume with the shape and atoms relaxed, at 0 K", "program": "dft", "known_error": "In our tests of r²SCAN on nine mostly stiff crystals without moments, the gap's dE/d ln V was on average 1.0 eV from the measured one and its dE/dP 7 meV per GPa, though a soft crystal's error per GPa can be many times that."}, "notes": ["The remaining notes are on the crystal's structure and ground state.", "r²SCAN puts Cu's and Ag's filled d levels too high, so such a compound's gap is typically 1 to 2 eV too narrow, and can close."], "values": {"gap_slope_with_pressure_meV_per_GPa": -53.0, "gap_slope_with_log_volume_eV": 2.74, "least_direct_gap_slope_with_log_volume_eV": 2.74, "hydrostatic_bulk_modulus_GPa": 51.6}, "structure": {"cell": {"a": 5.159, "c": 10.248}, "sites": [["Ag", "2b", 0, 0, 0], ["Zn", "2c", "1/3", "2/3", 0.25], ["Al", "2d", "2/3", "1/3", 0.25], ["F", "12i", 0.0313, 0.3894, 0.6501]], "relaxed_in": "r²SCAN", "starting_structure": "a calculated one from the Alexandria database"}, "ground_state": {"method": "r²SCAN", "program": "dft", "energy_above_hull_meV_per_atom": 32, "band_gap_eV": 3.03, "magnetic_order": "none"}, "notes_on_the_results": {"notes": ["With 2% less and more volume (steps of 0.02 in ln V), and the shape and atoms relaxed, the pressure changes by +1.08 and −0.99 GPa, which is a bulk modulus of 51.6 GPa. Each 1% of volume changes a by 0.09% and c by 0.83%.", "The r²SCAN gap changes by −53 meV when squeezed and by +56 meV when stretched, so dE/d ln V is 2.74 eV and dE/dP is −53.0 meV per GPa.", "The gap stays direct, so the least direct gap has nearly the same slope."]}, "run_times": {"this_property": ["r²SCAN relaxation in a fixed cell, 5 runs (18 atoms, 196 k-points): from 7 s (1 step) to 16 s (4 steps) on 16 vCPUs (AMD EPYC), summing to 57 s.", "r²SCAN single point with band energies, 3 runs (18 atoms, 48 k-points, bands at 28 k-points): 7 to 16 s each on 4 vCPUs (AMD EPYC), summing to 33 s.", "Together these used 17 vCPU-minutes."]}}